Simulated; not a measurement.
{"formula": "Mn6FeSnN2", "space_group": "P4/mmm", "property": "relaxed structure and formation energy", "method": {"name": "r²SCAN", "program": "dft", "known_error": "On magnetic metals in our tests, it missed measured formation enthalpies by 0.08 eV per atom and volumes by 2% on average. Its competing phases and elements may have used any of our builds. Put on one zero, their energies agreed within 0.13 meV per atom in nine of ten, but about one magnetic run in fifty ended in another state."}, "notes": ["A learned potential took the relaxation's first steps, and DFT finished it. No distortion of lower symmetry was looked for, except any that an order of spins or orbitals brings, so the crystal may be unstable against one.", "The values with spin–orbit coupling rest on a further run, with no atom moved and the spins started along c. All the others leave it out.", "The hull is built from a list of measured and predicted phases of these elements, in the same method. Most of those were relaxed by a learned potential and then loosely by DFT, which in a few left the potential's cell as it was.", "In our tests the cohesive energies of 22 transition metals missed by 0.4 eV per atom on average, and a compound carries its elements' errors in proportion.", "The states at the Fermi level are averaged over about 0.1 eV.", "A label such as Mn1 counts that element's sites, in the structure's order.", "Our list of phases has no other structure of this formula, so none was compared.", "r²SCAN can give a metal moments that are too large, or that the real one lacks, and can choose the wrong order.", "r²SCAN's large moments on Mn made several metals' volumes over 5% too large in our tests.", "r²SCAN puts the magnetic metals Cr, Fe and Co too low in energy beside many of their compounds, so this crystal's energy above the hull may be too high."], "values": {"formation_energy_eV_per_atom": -0.294, "energy_above_hull_meV_per_atom": 23, "cohesive_energy_eV_per_atom": 3.98, "band_gap_eV": 0.0, "states_at_fermi_level_per_eV_per_atom": 0.35, "unenhanced_sommerfeld_coefficient_mJ_per_K2_per_mol_of_atoms": 0.83, "density_g_per_cm3": 6.86, "volume_Å3_per_atom": 12.89, "magnetic_order": "ferrimagnetic", "kind_of_order_is_decided_in_this_method": true, "net_moment_μB_per_formula_unit": 17.3, "formation_energy_with_spin_orbit_eV_per_atom": -0.293, "band_gap_with_spin_orbit_eV": 0.0, "states_at_fermi_level_with_spin_orbit_per_eV_per_atom": 0.36, "dimensions_of_bonding": 3, "is_polar": false, "nearest_neighbours_Å": {"Mn–N": 1.98, "Mn–Fe": 2.76, "Mn–Sn": 2.85}, "neighbours": {"Mn1": "2 N at 2.00 Å (180° apart), 8 Mn at 2.76 Å and 4 Fe at 2.85 Å", "Mn2": "2 N at 1.98 Å (180° apart), 4 Sn at 2.85 Å and 8 Mn at 2.90 Å", "Mn3": "2 N at 2.02 Å (173° apart), 8 Mn (2 at 2.76, 4 at 2.85 and 2 at 2.90 Å), 2 Fe at 2.76 Å and 2 Sn at 2.90 Å", "Fe": "12 Mn (8 at 2.76 and 4 at 2.85 Å) [cuboctahedron]", "Sn": "12 Mn (4 at 2.85 and 8 at 2.90 Å) [cuboctahedron]", "N": "6 Mn (1 at 1.98, 1 at 2.00 and 4 at 2.02 Å) [NMn₆ octahedron, angles 87 to 93°]"}, "shortest_distances_of_other_pairs_Å": {"Fe–Sn": 3.97}, "lowest_mixture_of_other_formulas": [{"formula": "Mn3SnN", "space_group": "Pm-3m", "share_of_atoms": 0.5, "formation_energy_eV_per_atom": -0.331, "structure_is_from": "the Materials Project"}, {"formula": "Mn4N", "space_group": "Pm-3m", "share_of_atoms": 0.3, "formation_energy_eV_per_atom": -0.31, "structure_is_from": "the Materials Project"}, {"formula": "Mn3N2", "space_group": "I4/mmm", "share_of_atoms": 0.1, "formation_energy_eV_per_atom": -0.585, "structure_is_from": "the Materials Project"}, {"formula": "Fe", "share_of_atoms": 0.1}], "energy_above_that_mixture_meV_per_atom": 23}, "structure": {"cell": {"a": 4.027, "c": 7.948}, "sites": [["Mn", "1a", 0, 0, 0], ["Mn", "1b", 0, 0, 0.5], ["Mn", "4i", 0, 0.5, 0.2367], ["Fe", "1c", 0.5, 0.5, 0], ["Sn", "1d", 0.5, 0.5, 0.5], ["N", "2g", 0, 0, 0.2515]], "relaxed_in": "r²SCAN", "before_relaxation": {"source": "a calculated one, made by putting other elements into a structure from the Materials Project or the Crystallography Open Database and relaxing it with the learned potential PET-OMat", "space_group": "P4/mmm", "cell": {"a": 3.862, "c": 7.751}, "sites": [["Mn", "1a", 0, 0, 0], ["Mn", "1b", 0, 0, 0.5], ["Mn", "4i", 0, 0.5, 0.2253], ["Fe", "1c", 0.5, 0.5, 0], ["Sn", "1d", 0.5, 0.5, 0.5], ["N", "2g", 0, 0, 0.2454]]}}, "notes_on_the_results": {"notes": ["The formation energy is relative to antiferromagnetic δ-Mn (lower in r²SCAN than its usual form), ferromagnetic bcc Fe, grey Sn and N₂ molecules."]}, "run_times": {"relaxation_and_ground_state": ["The learned potential PET-OMat, first guess at the structure, which DFT may not use (10 atoms): 7 s on 4 vCPUs (Intel Xeon).", "r²SCAN single point, 28 runs (10 atoms, spin-polarised): from 8 s (72 k-points) to 55 s (384 k-points, light settings) on 4 vCPUs (AMD EPYC), summing to 13 min.", "r²SCAN single point, 7 runs (spin-polarised): from 11 s (20 atoms, 192 k-points, light settings) to 32 s (20 atoms, 200 k-points, light settings) on 16 vCPUs (AMD EPYC), summing to 2.5 min.", "r²SCAN relaxation, 5 runs (10 atoms, spin-polarised): from 14 s to 28 s (both of those: 294 k-points, 6 steps) on 16 vCPUs (AMD EPYC), summing to 1.7 min.", "r²SCAN single point, 4 runs (10 atoms, 384 k-points, spin-polarised, light settings): 55 s to 3.3 min each on 4 vCPUs (AMD EPYC), summing to 6.6 min.", "r²SCAN single point with band energies (10 atoms, 648 k-points, bands at 160 k-points, spin-polarised): 13 s on 16 vCPUs (AMD EPYC).", "r²SCAN single point with density of states (10 atoms, 144 k-points, 1,152-point k-mesh for the density of states, spin-polarised): 15 s on 16 vCPUs (AMD EPYC).", "r²SCAN+SOC single point with density of states (10 atoms, 144 k-points, 1,152-point k-mesh for the density of states): 30 s on 16 vCPUs (AMD EPYC).", "Together these used 2.6 vCPU-hours."]}}